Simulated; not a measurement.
{"formula": "La2Nb2N5", "space_group": "C2/m", "property": "plasma frequency and Fermi velocity", "method": {"name": "r²SCAN", "program": "The DFT code and BoltzTraP2 26.3.1", "known_error": "In our tests on 28 metals, its plasma frequencies missed the measured ones by 13% in the median and were mostly too high, most of all in the magnets Fe and FeSn, at 1.7 and 2.6 times the measured."}, "notes": ["BoltzTraP2 interpolated the bands from 440 irreducible k-points. The sums over the Fermi surface are at 300 K, without spin–orbit coupling. The plasma frequency is Drude's, unscreened. All electrons are taken to have one mean free path λ, which isn't calculated. Correlations that make electrons heavier are left out."], "structure": {"cell": {"a": 11.449, "b": 4.271, "c": 5.783, "beta": 111.31}, "sites": [["La", "4i", 0.3954, 0, 0.6696], ["Nb", "4i", 0.1564, 0, 0.8875], ["N", "2a", 0, 0, 0], ["N", "4i", 0.1615, 0, 0.5656], ["N", "4i", 0.3473, 0, 0.0899]], "relaxed_in": "r²SCAN", "starting_structure": "a calculated one from the Alexandria database"}, "values": {"plasma_frequency_eV": 2.45, "rms_fermi_velocity_1e5_m_per_s": 4.41, "resistivity_times_mean_free_path_1e-16_ohm_m2": 39.1, "lowest_plasma_frequency_eV": 1.79, "highest_plasma_frequency_eV": 3.3, "resistivity_times_mean_free_path_along_best_axis_1e-16_ohm_m2": 24.0, "resistivity_times_mean_free_path_along_worst_axis_1e-16_ohm_m2": 64.9}, "ground_state": {"method": "r²SCAN", "program": "dft", "energy_above_hull_meV_per_atom": 40, "magnetic_order": "none"}, "notes_on_the_results": {"notes": ["The plasma frequency is 3.30 eV along b, 1.98 at 16° from [101] and 1.79 at 23° from [10−1], with a root mean square of 2.45. On their own k-mesh, these sums have 0.17 states per eV and atom at the Fermi level.", "The resistivity times λ is 24.0 × 10⁻¹⁶ Ω m² along b, 51.0 at 12° from [101] and 64.9 at 20° from c, with a harmonic mean of 39.1."]}, "run_times": {"this_property": ["r²SCAN single point with band energies, 3 runs (9 atoms, 360 k-points): from 11 s (bands at 168 k-points) to 15 s (bands at 320 k-points) on 16 vCPUs (AMD EPYC), summing to 40 s.", "BoltzTraP2, band interpolation and Boltzmann transport, 2 runs (9 atoms, 1 band): 3 s (168 irreducible k-points) and 3 s (440 irreducible k-points) on 4 vCPUs (AMD EPYC).", "Together these used 11 vCPU-minutes."]}}